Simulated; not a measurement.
{"material": "amorphous Mg₀.₉B₀.₁O₀.₇₆N₀.₁₉ on Ge", "family": "amorphous insulators on silicon, germanium and other cubic channels", "design": {"channel": "Ge", "host": "Mg", "guest": "B", "share": 0.1, "nitrogen": 0.2}, "what": "one periodic stack of amorphous Mg₀.₉B₀.₁O₀.₇₆N₀.₁₉ and Ge(001), with two interfaces", "formula": "Mg77B9Ge88N19O78", "method": "A stack is periodic, with two abrupt interfaces on Ge(001), and has no native oxide, interlayer, hydrogen or fixed charge. The insulator has just enough extra anions to take the electrons of the faces' cut bonds. The insulator was melted and quenched between the faces by the learned potential PET-MAD, with every mass set to 25 u, under restraints that keep the channel whole, its back bonds free of anions, the anions apart and the film unpolarised. Then r²SCAN relaxed it for up to about eight steps at one k-point, with the channel's inner planes held, and lined up the two sides by the potentials at their atoms. The insulator's edges are medians over 6 cells of the glass alone, which PET-MAD quenched and r²SCAN relaxed. They are from PBE0 with 1/ε∞ of exact exchange, in one snapshot of PET-MAD's zero-point and 300 K vibrations. The channel's edges are HSE06's at r²SCAN's lattice, with the valence edge raised as spin–orbit coupling raises r²SCAN's. The code is our DFT code, but for the channel's lattice and spin–orbit shift and the glass's ε∞, which are VASP's.", "check_against_measurements": {"summary": "This method failed its check, against internal photoemission from one group on 12 channels and photoemission from seven groups on silicon. Between channels, a change in the insulator's conduction edge over the channel's valence edge was 0.68 eV off (root mean square), where 0.5 was allowed and predicting no change gives 0.70. A change of insulator was 0.69 eV off for electrons, against 0.64, and 0.87 for holes, against 0.92. Without silica, both were about twice as far off as predicting no change. Against internal photoemission, the conduction edges of insulators other than silica lay 0.5 eV too low on silicon, on average, and 0.5 eV too high on germanium. Barriers for holes were 0.7 eV too high on average, and Al₂O₃'s and HfO₂'s on silicon 0.9 to 2.3 eV too high. Nine of the alloy channels weren't compared, SiGe among them. The channel's gap, which the barrier for electrons subtracts, is unchecked, as are the density, the permittivity and the bonds.", "properties": {}}, "caveats": ["The potential feels no long-range field, and it sets where the ions near the interface end up, and so the interface's dipole. Melting eight pairs again in r²SCAN moved their mean barriers by up to 0.7 eV, and the standard errors leave that out.", "A stack has a gap if r²SCAN gives it over 0.3 eV at its one k-point. The others are averaged in, and the mean is unsound if they are the majority.", "By our own rule, a cell is partly crystallised if its cations' strongest Bragg peak is over half a perfect crystal's. Glassy ones have 0.15 to 0.4 of it, and some lie between.", "The hybrid's gaps of these glasses can miss those of real films by about 2 eV either way. Silica's is 9.9 eV against a measured 8.9 (Afanas'ev and Stesmans, 2000)."], "this_stack": {"electron_barrier_ev": 0.968, "hole_barrier_ev": 2.666, "r2scan_gap_at_one_k_point_ev": 0.348}, "mean_of_all_stacks": {"electron_barrier_ev": null, "hole_barrier_ev": null, "percent_with_a_gap": 40.0}, "partly_crystallised": false, "strongest_bragg_peak_of_the_cations": 0.155, "mean_atom_of_the_channel_faces": {"bonds_to_insulator_anions": 2.0, "bonds_to_insulator_cations": 0.375, "bonds_along_the_face": 0.0, "share_with_under_four_bonds": 0.0}, "largest_force_left_ev_angstrom": 0.11, "quench_ps": 14.4, "structure_from_learned_potential": {"lattice_angstrom": [[11.361, 0.0, 0.0], [0.0, 11.361, 0.0], [0.0, 0.0, 33.165]], "sites_fractional": [["Ge", 0.9997, 0.9902, 0.4321], ["Ge", 0.3146, 0.2913, 0.4346], ["Ge", 0.0112, 0.5424, 0.4278], ["Ge", 0.2455, 0.7357, 0.4333], ["Ge", 0.5239, 0.0099, 0.4281], ["Ge", 0.7199, 0.2291, 0.4291], ["Ge", 0.5217, 0.493, 0.4175], ["Ge", 0.7115, 0.7146, 0.4288], ["Ge", 0.1356, 0.3819, 0.3949], ["Ge", 0.3847, 0.1292, 0.3875], ["Ge", 0.139, 0.8818, 0.3873], ["Ge", 0.3763, 0.6211, 0.386], ["Ge", 0.6376, 0.3625, 0.3774], ["Ge", 0.8757, 0.1259, 0.3905], ["Ge", 0.6227, 0.8648, 0.3849], ["Ge", 0.8669, 0.6374, 0.383], ["Ge", 0.006, 0.2532, 0.3478], ["Ge", 0.2563, 0.0076, 0.3438], ["Ge", 0.005, 0.7574, 0.3435], ["Ge", 0.2463, 0.4982, 0.3442], ["Ge", 0.4986, 0.2473, 0.3404], ["Ge", 0.752, 0.9981, 0.3448], ["Ge", 0.4952, 0.7497, 0.3421], ["Ge", 0.7569, 0.5019, 0.3405], ["Ge", 0.125, 0.125, 0.2997], ["Ge", 0.375, 0.375, 0.2997], ["Ge", 0.125, 0.625, 0.2997], ["Ge", 0.375, 0.875, 0.2997], ["Ge", 0.625, 0.125, 0.2997], ["Ge", 0.875, 0.375, 0.2997], ["Ge", 0.625, 0.625, 0.2997], ["Ge", 0.875, 0.875, 0.2997], ["Ge", 0.0, 0.0, 0.2569], ["Ge", 0.25, 0.25, 0.2569], ["Ge", 0.0, 0.5, 0.2569], ["Ge", 0.25, 0.75, 0.2569], ["Ge", 0.5, 0.0, 0.2569], ["Ge", 0.75, 0.25, 0.2569], ["Ge", 0.5, 0.5, 0.2569], ["Ge", 0.75, 0.75, 0.2569], ["Ge", 0.125, 0.375, 0.2141], ["Ge", 0.375, 0.125, 0.2141], ["Ge", 0.125, 0.875, 0.2141], ["Ge", 0.375, 0.625, 0.2141], ["Ge", 0.625, 0.375, 0.2141], ["Ge", 0.875, 0.125, 0.2141], ["Ge", 0.625, 0.875, 0.2141], ["Ge", 0.875, 0.625, 0.2141], ["Ge", 0.0, 0.25, 0.1713], ["Ge", 0.25, 0.0, 0.1713], ["Ge", 0.0, 0.75, 0.1713], ["Ge", 0.25, 0.5, 0.1713], ["Ge", 0.5, 0.25, 0.1713], ["Ge", 0.75, 0.0, 0.1713], ["Ge", 0.5, 0.75, 0.1713], ["Ge", 0.75, 0.5, 0.1713], ["Ge", 0.125, 0.125, 0.1285], ["Ge", 0.375, 0.375, 0.1285], ["Ge", 0.125, 0.625, 0.1285], ["Ge", 0.375, 0.875, 0.1285], ["Ge", 0.625, 0.125, 0.1285], ["Ge", 0.875, 0.375, 0.1285], ["Ge", 0.625, 0.625, 0.1285], ["Ge", 0.875, 0.875, 0.1285], ["Ge", 0.0011, 0.0022, 0.0859], ["Ge", 0.2502, 0.2491, 0.0851], ["Ge", 0.9966, 0.5021, 0.0836], ["Ge", 0.2458, 0.7504, 0.084], ["Ge", 0.5014, 0.9999, 0.0841], ["Ge", 0.754, 0.2511, 0.081], ["Ge", 0.5003, 0.5008, 0.0848], ["Ge", 0.7452, 0.7567, 0.0868], ["Ge", 0.1186, 0.3668, 0.0419], ["Ge", 0.3734, 0.1238, 0.0411], ["Ge", 0.1237, 0.884, 0.0413], ["Ge", 0.3709, 0.6212, 0.042], ["Ge", 0.6307, 0.3912, 0.0384], ["Ge", 0.8866, 0.1195, 0.0377], ["Ge", 0.6194, 0.8693, 0.0407], ["Ge", 0.8737, 0.6427, 0.0438], ["Ge", 0.0517, 0.2137, 0.9919], ["Ge", 0.2656, 0.9785, 0.9934], ["Ge", 0.9663, 0.7912, 0.9977], ["Ge", 0.25, 0.4825, 0.0001], ["Ge", 0.4744, 0.2851, 0.0003], ["Ge", 0.7451, 0.0031, 0.9994], ["Ge", 0.4834, 0.7379, 0.9928], ["Ge", 0.7408, 0.5451, 0.9972], ["O", 0.1793, 0.0528, 0.6435], ["O", 0.0619, 0.0135, 0.483], ["O", 0.932, 0.5674, 0.5781], ["O", 0.2848, 0.3655, 0.6544], ["Mg", 0.0999, 0.2787, 0.7678], ["O", 0.3216, 0.2162, 0.825], ["N", 0.6186, 0.1216, 0.4508], ["O", 0.9068, 0.9049, 0.8935], ["B", 0.8081, 0.2905, 0.5089], ["O", 0.5643, 0.1973, 0.8653], ["O", 0.2503, 0.7807, 0.4868], ["N", 0.7571, 0.9378, 0.53], ["O", 0.0444, 0.5181, 0.8838], ["Mg", 0.0701, 0.8748, 0.9087], ["Mg", 0.9663, 0.3577, 0.6494], ["O", 0.199, 0.8984, 0.9515], ["Mg", 0.3322, 0.0109, 0.6721], ["O", 0.274, 0.6215, 0.6723], ["O", 0.3719, 0.8907, 0.7765], ["N", 0.6222, 0.5832, 0.4472], ["O", 0.7603, 0.2784, 0.818], ["O", 0.741, 0.024, 0.8935], ["O", 0.7271, 0.3458, 0.6554], ["Mg", 0.1861, 0.4378, 0.7002], ["Mg", 0.9541, 0.4476, 0.7273], ["O", 0.6226, 0.6402, 0.9746], ["O", 0.2427, 0.3819, 0.756], ["Mg", 0.6191, 0.8103, 0.7172], ["O", 0.6098, 0.6873, 0.7586], ["Mg", 0.1821, 0.4226, 0.9049], ["N", 0.9894, 0.1089, 0.7741], ["Mg", 0.4313, 0.28, 0.6704], ["Mg", 0.9923, 0.571, 0.9377], ["N", 0.335, 0.3657, 0.5505], ["Mg", 0.287, 0.9841, 0.5915], ["B", 0.2532, 0.889, 0.7606], ["Mg", 0.6393, 0.6327, 0.8399], ["Mg", 0.7531, 0.5093, 0.5639], ["Mg", 0.5775, 0.62, 0.5056], ["Mg", 0.5431, 0.1558, 0.5918], ["O", 0.1754, 0.5369, 0.9551], ["N", 0.2369, 0.9055, 0.7183], ["B", 0.2261, 0.2449, 0.8483], ["Mg", 0.2147, 0.5515, 0.7686], ["O", 0.7679, 0.4855, 0.7327], ["Mg", 0.3998, 0.5144, 0.6603], ["O", 0.3032, 0.5055, 0.8733], ["Mg", 0.0934, 0.9256, 0.6777], ["O", 0.4522, 0.9598, 0.4723], ["Mg", 0.2467, 0.4381, 0.5982], ["Mg", 0.4239, 0.1035, 0.5046], ["O", 0.5168, 0.1315, 0.7784], ["Mg", 0.0684, 0.1621, 0.8951], ["Mg", 0.8427, 0.7853, 0.8518], ["Mg", 0.9409, 0.15, 0.7172], ["O", 0.3081, 0.0207, 0.5352], ["Mg", 0.2101, 0.7054, 0.6267], ["O", 0.8375, 0.3775, 0.5366], ["O", 0.664, 0.4995, 0.6147], ["O", 0.9114, 0.2146, 0.6214], ["N", 0.518, 0.9611, 0.7028], ["O", 0.366, 0.6322, 0.7524], ["Mg", 0.5948, 0.2624, 0.8105], ["N", 0.2891, 0.2331, 0.4862], ["O", 0.5965, 0.4662, 0.5307], ["Mg", 0.9557, 0.2777, 0.5675], ["Mg", 0.7484, 0.1863, 0.8678], ["Mg", 0.2826, 0.9582, 0.9018], ["N", 0.4565, 0.6949, 0.8425], ["N", 0.4171, 0.8933, 0.9873], ["Mg", 0.4047, 0.0411, 0.7464], ["O", 0.4017, 0.5546, 0.6041], ["O", 0.0098, 0.2747, 0.9431], ["O", 0.5538, 0.1799, 0.5333], ["N", 0.74, 0.3232, 0.4737], ["Mg", 0.4638, 0.7382, 0.7847], ["O", 0.5911, 0.8001, 0.6138], ["O", 0.1137, 0.6527, 0.4458], ["O", 0.937, 0.8604, 0.8117], ["O", 0.7899, 0.7852, 0.6026], ["O", 0.3817, 0.0457, 0.9404], ["B", 0.7018, 0.7698, 0.6319], ["Mg", 0.6873, 0.6, 0.9194], ["O", 0.0294, 0.757, 0.5344], ["N", 0.8233, 0.5131, 0.9511], ["O", 0.5118, 0.4227, 0.6962], ["Mg", 0.4462, 0.099, 0.8388], ["Mg", 0.4457, 0.7175, 0.5898], ["O", 0.0562, 0.4027, 0.5969], ["O", 0.2074, 0.7713, 0.8853], ["O", 0.9347, 0.8565, 0.45], ["Mg", 0.5354, 0.8373, 0.8773], ["N", 0.4561, 0.8657, 0.6878], ["Mg", 0.9402, 0.0357, 0.5324], ["Mg", 0.7643, 0.4989, 0.4782], ["B", 0.4587, 0.9562, 0.9533], ["O", 0.4461, 0.3835, 0.4511], ["O", 0.8428, 0.8783, 0.9775], ["O", 0.347, 0.1621, 0.7054], ["O", 0.5682, 0.5031, 0.8862], ["Mg", 0.5498, 0.9557, 0.6398], ["Mg", 0.0496, 0.005, 0.8244], ["Mg", 0.6863, 0.0855, 0.509], ["O", 0.808, 0.5935, 0.8145], ["Mg", 0.6244, 0.1128, 0.9298], ["N", 0.0511, 0.2969, 0.7011], ["Mg", 0.4262, 0.6077, 0.8986], ["Mg", 0.8523, 0.3429, 0.9393], ["Mg", 0.8796, 0.9674, 0.7713], ["O", 0.548, 0.3196, 0.6173], ["O", 0.1396, 0.0105, 0.8765], ["N", 0.2927, 0.8057, 0.5837], ["O", 0.4229, 0.0613, 0.6216], ["N", 0.9181, 0.114, 0.8648], ["Mg", 0.1748, 0.1102, 0.5154], ["O", 0.9384, 0.0029, 0.6821], ["Mg", 0.7873, 0.9654, 0.5903], ["O", 0.5601, 0.9358, 0.9317], ["Mg", 0.8477, 0.8593, 0.696], ["O", 0.674, 0.064, 0.6193], ["Mg", 0.4383, 0.4977, 0.8347], ["B", 0.0384, 0.5197, 0.5876], ["N", 0.5232, 0.41, 0.7901], ["O", 0.9346, 0.5258, 0.4737], ["Mg", 0.6457, 0.0648, 0.7374], ["B", 0.862, 0.0183, 0.8836], ["Mg", 0.514, 0.5309, 0.7461], ["Mg", 0.176, 0.6195, 0.8614], ["Mg", 0.3827, 0.2998, 0.773], ["Mg", 0.6741, 0.3482, 0.7125], ["Mg", 0.9271, 0.2263, 0.8151], ["O", 0.9552, 0.3908, 0.7864], ["O", 0.8406, 0.1776, 0.5181], ["N", 0.7226, 0.7393, 0.6725], ["N", 0.6977, 0.7458, 0.8837], ["B", 0.6456, 0.3875, 0.6294], ["O", 0.7417, 0.9232, 0.7405], ["Mg", 0.4873, 0.4389, 0.5745], ["Mg", 0.8016, 0.8362, 0.4854], ["Mg", 0.9799, 0.5175, 0.8269], ["O", 0.1163, 0.262, 0.8334], ["Mg", 0.7464, 0.8709, 0.9248], ["Mg", 0.778, 0.429, 0.7914], ["O", 0.0932, 0.5581, 0.7274], ["Mg", 0.0278, 0.087, 0.6137], ["O", 0.4059, 0.9477, 0.8609], ["O", 0.3416, 0.3659, 0.9774], ["O", 0.1765, 0.1336, 0.9714], ["Mg", 0.0138, 0.6556, 0.6888], ["Mg", 0.6735, 0.7919, 0.5536], ["O", 0.3991, 0.6875, 0.9483], ["Mg", 0.7715, 0.1701, 0.6526], ["O", 0.7423, 0.1857, 0.7125], ["Mg", 0.0761, 0.8309, 0.4855], ["Mg", 0.3217, 0.2076, 0.9417], ["Mg", 0.3259, 0.7427, 0.7085], ["O", 0.1728, 0.8674, 0.791], ["Mg", 0.9323, 0.6241, 0.5223], ["Mg", 0.3809, 0.8623, 0.5185], ["O", 0.0645, 0.1504, 0.5562], ["Mg", 0.1934, 0.7121, 0.5455], ["O", 0.955, 0.9587, 0.5865], ["O", 0.9284, 0.5164, 0.6687], ["Mg", 0.2249, 0.7224, 0.9449], ["O", 0.7237, 0.262, 0.9196], ["Mg", 0.7837, 0.655, 0.7567], ["Mg", 0.3048, 0.8277, 0.8355], ["B", 0.3088, 0.3073, 0.5185], ["O", 0.2333, 0.255, 0.8918], ["O", 0.0275, 0.7363, 0.9507], ["O", 0.1432, 0.5847, 0.5853], ["O", 0.1087, 0.622, 0.8088], ["O", 0.5121, 0.7484, 0.5344], ["Mg", 0.5652, 0.3251, 0.4982], ["Mg", 0.7648, 0.558, 0.6676], ["O", 0.0591, 0.7736, 0.6475], ["Mg", 0.576, 0.3363, 0.9034], ["O", 0.7562, 0.645, 0.5223], ["Mg", 0.9693, 0.789, 0.5942], ["Mg", 0.0379, 0.7554, 0.7796], ["O", 0.9256, 0.7436, 0.7329], ["O", 0.5026, 0.2414, 0.949], ["Mg", 0.1929, 0.2097, 0.6771]]}, "structure_after_r2scan": {"lattice_angstrom": [[11.361, 0.0, 0.0], [0.0, 11.361, 0.0], [0.0, 0.0, 33.165]], "sites_fractional": [["Ge", 0.998, 0.9857, 0.4307], ["Ge", 0.3091, 0.2846, 0.4341], ["Ge", 0.0061, 0.5391, 0.4285], ["Ge", 0.2395, 0.7317, 0.4322], ["Ge", 0.5235, 0.0081, 0.4272], ["Ge", 0.719, 0.2255, 0.429], ["Ge", 0.5149, 0.4885, 0.4172], ["Ge", 0.7055, 0.7079, 0.4299], ["Ge", 0.1343, 0.3825, 0.395], ["Ge", 0.3838, 0.127, 0.3872], ["Ge", 0.1374, 0.8794, 0.3867], ["Ge", 0.3739, 0.6193, 0.3858], ["Ge", 0.6342, 0.3601, 0.3781], ["Ge", 0.8747, 0.1246, 0.3905], ["Ge", 0.6223, 0.8612, 0.3852], ["Ge", 0.8624, 0.6332, 0.3839], ["Ge", 0.0048, 0.2516, 0.3473], ["Ge", 0.255, 0.0061, 0.343], ["Ge", 0.0015, 0.7538, 0.3436], ["Ge", 0.2448, 0.4979, 0.3436], ["Ge", 0.4974, 0.2457, 0.3398], ["Ge", 0.7504, 0.9958, 0.3445], ["Ge", 0.4945, 0.7493, 0.3419], ["Ge", 0.7543, 0.4994, 0.3405], ["Ge", 0.125, 0.125, 0.2997], ["Ge", 0.375, 0.375, 0.2997], ["Ge", 0.125, 0.625, 0.2997], ["Ge", 0.375, 0.875, 0.2997], ["Ge", 0.625, 0.125, 0.2997], ["Ge", 0.875, 0.375, 0.2997], ["Ge", 0.625, 0.625, 0.2997], ["Ge", 0.875, 0.875, 0.2997], ["Ge", 0.0, 0.0, 0.2569], ["Ge", 0.25, 0.25, 0.2569], ["Ge", 0.0, 0.5, 0.2569], ["Ge", 0.25, 0.75, 0.2569], ["Ge", 0.5, 0.0, 0.2569], ["Ge", 0.75, 0.25, 0.2569], ["Ge", 0.5, 0.5, 0.2569], ["Ge", 0.75, 0.75, 0.2569], ["Ge", 0.125, 0.375, 0.2141], ["Ge", 0.375, 0.125, 0.2141], ["Ge", 0.125, 0.875, 0.2141], ["Ge", 0.375, 0.625, 0.2141], ["Ge", 0.625, 0.375, 0.2141], ["Ge", 0.875, 0.125, 0.2141], ["Ge", 0.625, 0.875, 0.2141], ["Ge", 0.875, 0.625, 0.2141], ["Ge", 0.0, 0.25, 0.1713], ["Ge", 0.25, 0.0, 0.1713], ["Ge", 0.0, 0.75, 0.1713], ["Ge", 0.25, 0.5, 0.1713], ["Ge", 0.5, 0.25, 0.1713], ["Ge", 0.75, 0.0, 0.1713], ["Ge", 0.5, 0.75, 0.1713], ["Ge", 0.75, 0.5, 0.1713], ["Ge", 0.125, 0.125, 0.1285], ["Ge", 0.375, 0.375, 0.1285], ["Ge", 0.125, 0.625, 0.1285], ["Ge", 0.375, 0.875, 0.1285], ["Ge", 0.625, 0.125, 0.1285], ["Ge", 0.875, 0.375, 0.1285], ["Ge", 0.625, 0.625, 0.1285], ["Ge", 0.875, 0.875, 0.1285], ["Ge", 0.0005, 0.0031, 0.0863], ["Ge", 0.2511, 0.2471, 0.0856], ["Ge", 0.997, 0.5006, 0.0845], ["Ge", 0.2457, 0.7484, 0.0847], ["Ge", 0.502, 0.9979, 0.0844], ["Ge", 0.7542, 0.2509, 0.0818], ["Ge", 0.5005, 0.5001, 0.0856], ["Ge", 0.746, 0.7557, 0.0873], ["Ge", 0.1185, 0.3657, 0.0432], ["Ge", 0.372, 0.1198, 0.0415], ["Ge", 0.1204, 0.8795, 0.0428], ["Ge", 0.3727, 0.6218, 0.0426], ["Ge", 0.631, 0.3898, 0.0393], ["Ge", 0.8827, 0.1178, 0.0386], ["Ge", 0.6213, 0.8674, 0.0416], ["Ge", 0.8726, 0.6378, 0.0449], ["Ge", 0.0508, 0.2139, 0.9934], ["Ge", 0.2615, 0.972, 0.9966], ["Ge", 0.9639, 0.7862, 0.9995], ["Ge", 0.2515, 0.48, 0.0028], ["Ge", 0.4747, 0.2812, 0.0032], ["Ge", 0.7431, 0.0004, 0.0001], ["Ge", 0.4843, 0.7398, 0.9946], ["Ge", 0.74, 0.5421, 0.9985], ["O", 0.1705, 0.0435, 0.6453], ["O", 0.0568, 0.004, 0.4824], ["O", 0.9217, 0.5618, 0.58], ["O", 0.2797, 0.3528, 0.6559], ["Mg", 0.0981, 0.2664, 0.7713], ["O", 0.3205, 0.2053, 0.8276], ["N", 0.6163, 0.1196, 0.4516], ["O", 0.9053, 0.8993, 0.8942], ["B", 0.8038, 0.2832, 0.5096], ["O", 0.561, 0.187, 0.8683], ["O", 0.2462, 0.7723, 0.486], ["N", 0.7504, 0.9305, 0.5305], ["O", 0.0411, 0.5074, 0.8872], ["Mg", 0.0683, 0.8685, 0.9107], ["Mg", 0.963, 0.3456, 0.6512], ["O", 0.1982, 0.8968, 0.9528], ["Mg", 0.3257, 0.0013, 0.671], ["O", 0.2695, 0.6068, 0.6726], ["O", 0.376, 0.8806, 0.7765], ["N", 0.6148, 0.5762, 0.4484], ["O", 0.7544, 0.2669, 0.8194], ["O", 0.7382, 0.0175, 0.8954], ["O", 0.7147, 0.3277, 0.6566], ["Mg", 0.1833, 0.4265, 0.702], ["Mg", 0.9514, 0.4343, 0.7294], ["O", 0.6242, 0.6377, 0.9762], ["O", 0.2393, 0.3698, 0.7579], ["Mg", 0.6192, 0.7963, 0.7212], ["O", 0.6072, 0.6716, 0.7614], ["Mg", 0.1785, 0.4121, 0.9083], ["N", 0.9938, 0.1016, 0.7769], ["Mg", 0.4266, 0.2694, 0.672], ["Mg", 0.9925, 0.5657, 0.9405], ["N", 0.3151, 0.3493, 0.5526], ["Mg", 0.2856, 0.9698, 0.5899], ["B", 0.2596, 0.8696, 0.7598], ["Mg", 0.638, 0.6231, 0.8415], ["Mg", 0.7402, 0.4945, 0.5646], ["Mg", 0.5684, 0.6059, 0.5068], ["Mg", 0.5354, 0.1449, 0.5922], ["O", 0.177, 0.533, 0.9577], ["N", 0.2435, 0.8895, 0.7171], ["B", 0.2279, 0.2377, 0.8518], ["Mg", 0.2117, 0.5392, 0.7708], ["O", 0.7627, 0.47, 0.7348], ["Mg", 0.3967, 0.5014, 0.6596], ["O", 0.3015, 0.4956, 0.8771], ["Mg", 0.0918, 0.9122, 0.6798], ["O", 0.4525, 0.9545, 0.4715], ["Mg", 0.2349, 0.4287, 0.5997], ["Mg", 0.4181, 0.0963, 0.5036], ["O", 0.5187, 0.1174, 0.7807], ["Mg", 0.0674, 0.16, 0.8952], ["Mg", 0.8405, 0.784, 0.852], ["Mg", 0.9395, 0.1432, 0.7203], ["O", 0.3046, 0.0088, 0.5341], ["Mg", 0.2009, 0.6943, 0.6282], ["O", 0.8316, 0.3673, 0.5385], ["O", 0.6578, 0.4856, 0.6168], ["O", 0.9098, 0.2, 0.6233], ["N", 0.5221, 0.9502, 0.703], ["O", 0.363, 0.6185, 0.7539], ["Mg", 0.5892, 0.2524, 0.813], ["N", 0.2843, 0.2231, 0.4857], ["O", 0.5827, 0.4509, 0.5317], ["Mg", 0.9496, 0.2683, 0.5683], ["Mg", 0.7455, 0.1794, 0.8701], ["Mg", 0.2801, 0.9567, 0.9028], ["N", 0.4531, 0.6832, 0.8446], ["N", 0.4128, 0.8941, 0.9892], ["Mg", 0.4052, 0.0312, 0.7474], ["O", 0.3938, 0.5398, 0.6032], ["O", 0.013, 0.275, 0.944], ["O", 0.5463, 0.1721, 0.5338], ["N", 0.7389, 0.3191, 0.4741], ["Mg", 0.4603, 0.7246, 0.7865], ["O", 0.5811, 0.786, 0.6143], ["O", 0.1033, 0.6559, 0.4452], ["O", 0.9402, 0.8509, 0.8111], ["O", 0.7817, 0.7791, 0.6039], ["O", 0.3876, 0.0431, 0.9387], ["B", 0.6922, 0.7579, 0.6324], ["Mg", 0.6876, 0.5948, 0.9209], ["O", 0.0212, 0.7517, 0.5343], ["N", 0.8234, 0.5085, 0.9528], ["O", 0.5082, 0.4112, 0.6974], ["Mg", 0.4443, 0.0868, 0.841], ["Mg", 0.4361, 0.7044, 0.589], ["O", 0.0452, 0.3953, 0.5987], ["O", 0.2029, 0.7615, 0.8871], ["O", 0.9243, 0.8562, 0.4482], ["Mg", 0.5312, 0.8259, 0.8792], ["N", 0.4531, 0.8622, 0.6909], ["Mg", 0.9355, 0.0256, 0.5321], ["Mg", 0.7608, 0.4949, 0.4769], ["B", 0.4564, 0.9516, 0.9543], ["O", 0.4384, 0.3781, 0.4509], ["O", 0.8431, 0.8745, 0.9787], ["O", 0.3463, 0.1464, 0.7054], ["O", 0.5673, 0.4958, 0.8889], ["Mg", 0.5439, 0.9429, 0.6387], ["Mg", 0.0333, 0.0005, 0.8285], ["Mg", 0.68, 0.0799, 0.5097], ["O", 0.8055, 0.5783, 0.8167], ["Mg", 0.6162, 0.1053, 0.9299], ["N", 0.0475, 0.2866, 0.7031], ["Mg", 0.4245, 0.5991, 0.9015], ["Mg", 0.8518, 0.3381, 0.9405], ["Mg", 0.9042, 0.9461, 0.7623], ["O", 0.5362, 0.3077, 0.6183], ["O", 0.1354, 0.0047, 0.8779], ["N", 0.2835, 0.794, 0.586], ["O", 0.4169, 0.0455, 0.6209], ["N", 0.9149, 0.1095, 0.8672], ["Mg", 0.1705, 0.0984, 0.514], ["O", 0.9425, 0.9749, 0.6987], ["Mg", 0.7806, 0.9572, 0.5901], ["O", 0.5581, 0.9225, 0.9335], ["Mg", 0.8425, 0.8351, 0.6965], ["O", 0.6683, 0.0535, 0.6203], ["Mg", 0.4354, 0.4899, 0.8378], ["B", 0.0276, 0.5129, 0.589], ["N", 0.5165, 0.3999, 0.7933], ["O", 0.9311, 0.5247, 0.4752], ["Mg", 0.654, 0.0511, 0.7426], ["B", 0.8588, 0.0128, 0.8855], ["Mg", 0.5101, 0.5163, 0.7479], ["Mg", 0.1728, 0.6075, 0.8644], ["Mg", 0.377, 0.2935, 0.7775], ["Mg", 0.6713, 0.3335, 0.714], ["Mg", 0.9195, 0.215, 0.8159], ["O", 0.9515, 0.3782, 0.7886], ["O", 0.8344, 0.169, 0.5186], ["N", 0.7116, 0.7255, 0.6731], ["N", 0.6964, 0.7396, 0.8844], ["B", 0.6351, 0.374, 0.6306], ["O", 0.7412, 0.9048, 0.7425], ["Mg", 0.4708, 0.4183, 0.5735], ["Mg", 0.7867, 0.8474, 0.481], ["Mg", 0.977, 0.5022, 0.8302], ["O", 0.1175, 0.2596, 0.838], ["Mg", 0.742, 0.8646, 0.9263], ["Mg", 0.775, 0.4165, 0.793], ["O", 0.0909, 0.5469, 0.7295], ["Mg", 0.0319, 0.0803, 0.6107], ["O", 0.4017, 0.9352, 0.8619], ["O", 0.3433, 0.3628, 0.9811], ["O", 0.1753, 0.131, 0.975], ["Mg", 0.0094, 0.6408, 0.6905], ["Mg", 0.6685, 0.7799, 0.553], ["O", 0.4015, 0.6891, 0.9493], ["Mg", 0.7653, 0.1602, 0.6534], ["O", 0.746, 0.1717, 0.7145], ["Mg", 0.065, 0.8149, 0.4825], ["Mg", 0.3222, 0.2008, 0.9454], ["Mg", 0.325, 0.724, 0.7089], ["O", 0.1802, 0.8342, 0.7883], ["Mg", 0.9186, 0.6208, 0.5242], ["Mg", 0.3797, 0.8535, 0.5149], ["O", 0.0602, 0.1422, 0.5552], ["Mg", 0.1846, 0.708, 0.546], ["O", 0.9486, 0.9511, 0.5884], ["O", 0.9214, 0.5029, 0.671], ["Mg", 0.2258, 0.7196, 0.9468], ["O", 0.7225, 0.2563, 0.9214], ["Mg", 0.7805, 0.6387, 0.7595], ["Mg", 0.3014, 0.8139, 0.8371], ["B", 0.2965, 0.2967, 0.5187], ["O", 0.2377, 0.2459, 0.8951], ["O", 0.0278, 0.7317, 0.9531], ["O", 0.1329, 0.577, 0.5866], ["O", 0.1055, 0.6037, 0.8118], ["O", 0.5043, 0.7387, 0.5342], ["Mg", 0.5622, 0.3144, 0.4963], ["Mg", 0.7579, 0.5453, 0.6685], ["O", 0.0487, 0.7624, 0.6496], ["Mg", 0.5747, 0.3298, 0.9061], ["O", 0.7432, 0.6293, 0.525], ["Mg", 0.961, 0.7802, 0.5954], ["Mg", 0.037, 0.7348, 0.7814], ["O", 0.9196, 0.7242, 0.735], ["O", 0.5026, 0.2379, 0.9521], ["Mg", 0.1881, 0.1982, 0.679]]}, "definitions": "The barrier for holes is the channel's valence edge less the insulator's, and that for electrons is the insulator's conduction edge less the channel's. By our own rule, the glass's valence edge passes over one filled level for every 20 anions, which in oxides usually puts it 0.2 to 0.7 eV under the highest, and with nitrogen can put it further. Its conduction edge passes over up to as many empty levels that are spread over fewer than ten atoms.", "notes_on_the_results": {"why_null": "Most of this design's stacks have no gap, so charge can cross their interfaces and pin the line-up. The mean barriers are left null, as are those of each stack with no gap."}, "run_times": ["r²SCAN and HSE06 on the channel's crystal in our DFT code (8 atoms): 44 s on 16 vCPUs (Intel Xeon).", "melt, quench and vibrations of the glass with PET-MAD, 6 runs (135 atoms): 2,347 to 3,292 s each on 4 vCPUs (AMD EPYC, Intel Xeon).", "r²SCAN relaxation of the glass in our DFT code, 6 runs (135 atoms): 125 to 458 s each on 16 vCPUs (AMD EPYC, Intel Xeon).", "levels of the glass in our DFT code, once with HSE06 and twice with dielectric-dependent PBE0, 6 runs (135 atoms): 341 to 858 s each on 16 vCPUs (AMD EPYC, Intel Xeon).", "melt and quench of the insulator on the channel with PET-MAD, 10 runs (271 atoms): 1,318 to 2,472 s each on 16 vCPUs (AMD EPYC).", "r²SCAN relaxation of the stack in our DFT code, 10 runs (271 atoms): 247 to 940 s each on 16 vCPUs (AMD EPYC, Intel Xeon)."]}